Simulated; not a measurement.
{"formula": "K2PbO3", "space_group": "Cmc2_1", "property": "phonon spectrum", "method": {"name": "harmonic phonons by finite displacements in r²SCAN", "program": "The DFT code for the forces and phonopy 4.13 for the interpolation, with our own scripts for the force constants and sums", "known_error": "In our tests of r²SCAN on insulators without moments, the highest optical frequency at Γ, without any longitudinal shift, was typically 1.3% from the measured one (91 crystals) and the entropy at 298 K 1.2% (62), with nine in ten within about 6 and 4%, but one soft polar mode was 30% too low."}, "notes": ["The force constants are from frozen waves at 6 distinct wavevectors, on a superlattice that is at least 12 Å across.", "The LO–TO splitting is from Born charges and ε∞ found by perturbation theory with r²SCAN.", "The optical frequencies at Γ are without the shift of the longitudinal modes.", "The sums over the modes are given whether or not the crystal survives to each temperature, and leave out anharmonicity and thermal expansion.", "An instability between the calculated wavevectors could be missed, as could a weak one to a uniform strain.", "The Debye temperature is that of a Debye spectrum with the same mean frequency, and can lie far from the usual one, which rests on the sound waves.", "The dispersion's lines are in the reciprocal axes of the conventional cell, and run from Γ up to the wave that doubles the primitive cell. A point with * is interpolated, which is least sure for the lowest branches, and can make a real mode imaginary. At ζ = 0 the longitudinal modes have their shift for that direction.", "Wavevectors q are in the reciprocal axes of the conventional cell.", "The vibrations are calculated without spin–orbit coupling, which can shift them with such heavy atoms.", "The remaining notes are on the crystal's structure and ground state.", "A real form can lie above another if it is made at high pressure or temperature. DFT can also misrank two forms, as r²SCAN puts rutile above anatase, and hcp Co above bcc.", "The gap in r²SCAN is typically 20 to 30% too narrow, by our tests."], "values": {"has_imaginary_modes": false, "highest_frequency_cm-1": 617, "optical_frequencies_at_gamma_cm-1": [76, 79, 98, 100, 102, 107, 118, 129, 130, 136, 138, 140, 156, 161, 162, 170, 171, 186, 226, 231, 232, 236, 275, 298, 365, 369, 417, 451, 468, 492, 499, 578, 595], "highest_longitudinal_frequency_at_gamma_cm-1": 617, "frequencies_at_zone_boundary_cm-1": {"q = (1/2, 1/2, 0)": [40, 41, 61, 64, 70, 85, 95, 102, 109, 122, 125, 132, 136, 139, 144, 150, 159, 166, 170, 173, 178, 217, 219, 247, 273, 286, 298, 365, 373, 438, 453, 471, 493, 510, 597, 603], "q = (1, 0, 0)": [41, 42, 44, 74, 76, 84, 90, 93, 102, 106, 120, 125, 136, 142, 149, 153, 154, 177, 178, 179, 183, 223, 228, 233, 248, 286, 297, 366, 371, 454, 467, 470, 494, 506, 579, 600], "q = (0, 0, 1/2)": [43, 43, 53, 53, 87, 87, 93, 93, 130, 130, 133, 133, 149, 149, 150, 150, 159, 159, 172, 172, 208, 208, 221, 221, 270, 270, 386, 386, 408, 408, 479, 479, 498, 498, 587, 587], "q = (1/2, 1/2, 1/2)": [53, 53, 63, 63, 90, 90, 102, 102, 110, 110, 126, 126, 133, 133, 152, 152, 165, 165, 170, 170, 200, 200, 234, 234, 271, 271, 388, 388, 420, 420, 470, 470, 486, 486, 593, 593], "q = (1, 0, 1/2)": [58, 58, 68, 68, 84, 84, 91, 91, 100, 100, 124, 124, 130, 130, 164, 164, 168, 168, 170, 170, 210, 210, 226, 226, 268, 268, 388, 388, 436, 436, 461, 461, 487, 487, 589, 589]}, "dispersion_cm-1": {"(ζ, 0, 0)": {"ζ = 0": [0, 0, 0, 76, 79, 98, 101, 102, 108, 118, 129, 130, 136, 138, 145, 156, 162, 170, 171, 171, 186, 226, 231, 236, 263, 275, 298, 365, 369, 451, 468, 489, 492, 499, 578, 595], "ζ = 1/2*": [24, 27, 54, 77, 80, 83, 96, 102, 104, 116, 118, 128, 136, 140, 141, 153, 157, 173, 176, 181, 184, 226, 227, 235, 256, 280, 298, 365, 370, 453, 468, 475, 497, 503, 578, 598], "ζ = 1": [41, 42, 44, 74, 76, 84, 90, 93, 102, 106, 120, 125, 136, 142, 149, 153, 154, 177, 178, 179, 183, 223, 228, 233, 248, 286, 297, 366, 371, 454, 467, 470, 494, 506, 579, 600]}, "(0, ζ, 0)": {"ζ = 0": [0, 0, 0, 76, 79, 98, 100, 102, 107, 124, 129, 130, 138, 140, 142, 161, 162, 164, 170, 171, 187, 226, 231, 232, 257, 298, 303, 365, 369, 417, 451, 472, 492, 516, 595, 617], "ζ = 1/2*": [33, 41, 54, 59, 71, 85, 91, 105, 110, 124, 128, 135, 135, 140, 142, 151, 156, 166, 172, 177, 179, 216, 219, 250, 261, 294, 298, 366, 370, 438, 454, 470, 492, 511, 592, 609], "ζ = 1": [41, 42, 44, 74, 76, 84, 90, 93, 102, 106, 120, 125, 136, 142, 149, 153, 154, 177, 178, 179, 183, 223, 228, 233, 248, 286, 297, 366, 371, 454, 467, 470, 494, 506, 579, 600]}, "(0, 0, ζ)": {"ζ = 0": [0, 0, 0, 78, 79, 99, 100, 102, 107, 118, 129, 132, 136, 138, 140, 156, 161, 166, 171, 171, 186, 231, 232, 236, 263, 275, 298, 369, 417, 451, 468, 484, 498, 499, 578, 597], "ζ = 1/4*": [18, 29, 57, 68, 80, 93, 93, 99, 106, 125, 128, 141, 142, 142, 144, 157, 166, 167, 173, 173, 180, 226, 226, 230, 266, 273, 334, 376, 412, 441, 472, 484, 498, 499, 581, 594], "ζ = 1/2": [43, 43, 53, 53, 87, 87, 93, 93, 130, 130, 133, 133, 149, 149, 150, 150, 159, 159, 172, 172, 208, 208, 221, 221, 270, 270, 386, 386, 408, 408, 479, 479, 498, 498, 587, 587]}}, "density_of_states": {"bin_width_cm-1": 40, "percent_of_modes": [2, 9, 16, 17, 13, 7, 6, 2, 1, 5, 4, 6, 6, 0, 5, 1]}, "mean_frequency_cm-1": 233, "mean_frequency_by_element_cm-1": {"K": 130, "Pb": 125, "O": 337}, "debye_temperature_of_the_mean_frequency_K": 446, "widest_gap_cm-1": 62, "branch_groups": [{"branches": 34, "range_cm-1": [0, 516], "kinetic_energy_percent": {"O": 47, "K": 35, "Pb": 17}}, {"branches": 2, "range_cm-1": [578, 617], "kinetic_energy_percent": {"O": 94}}], "zero_point_energy_meV_per_atom": 43.3, "vibrational_free_energy_meV_per_atom": {"50 K": 43, "100 K": 39, "200 K": 22, "298 K": -5, "600 K": -126, "1000 K": -346}, "vibrational_entropy_J_per_K_mol_atoms": {"50 K": 3.7, "100 K": 10.5, "200 K": 21.8, "298 K": 30.0, "600 K": 46.2, "1000 K": 58.7}, "isochoric_heat_capacity_J_per_K_mol_atoms": {"50 K": 6.6, "100 K": 13.2, "200 K": 19.3, "298 K": 21.8, "600 K": 24.0, "1000 K": 24.6}, "isochoric_specific_heat_at_298_K_J_per_g_K": 0.393, "mean_on_site_force_constant_N_per_m": {"K": 43, "Pb": 342, "O": 130}, "rms_displacement_along_one_axis_at_298_K_Å": {"K": 0.136, "Pb": 0.098, "O": 0.131}, "rms_displacement_along_one_axis_at_0_K_Å": {"K": 0.062, "Pb": 0.033, "O": 0.067}, "rms_displacement_by_axis_at_298_K_Å": {"K": {"a": 0.128, "b": 0.139, "c": 0.139}, "Pb": {"a": 0.106, "b": 0.106, "c": 0.08}, "O": {"a": 0.128, "b": 0.147, "c": 0.119}}}, "structure": {"cell": {"a": 10.632, "b": 6.966, "c": 6.007}, "sites": [["K", "8b", 0.1627, 0.1381, 0], ["Pb", "4a", 0, 0.4007, 0.4679], ["O", "4a", 0, 0.1251, 0.3581], ["O", "8b", 0.1332, 0.4656, 0.733]], "relaxed_in": "r²SCAN", "starting_structure": "a calculated one from the Materials Project"}, "ground_state": {"method": "r²SCAN", "program": "dft", "energy_above_hull_meV_per_atom": 29, "magnetic_order": "none"}, "notes_on_the_results": {"notes": ["The zone's boundary is listed only where a wave doubles the cell. The softest mode there has 76% of its kinetic energy on Pb, 14% on O and 10% on K.", "The remaining notes are on the crystal's structure and ground state.", "The crystal lies 29 meV per atom above another structure of this formula, a measured one (COD 1527292) in space group P6_3/mcm."]}, "run_times": {"this_property": ["r²SCAN single point (12 atoms, 128 k-points): 17 s on 4 vCPUs (AMD EPYC).", "r²SCAN single point, 89 runs: from 5 s (12 atoms, 128 k-points) to 36 s (24 atoms, 64 k-points) on 16 vCPUs, summing to 29 min.", "r²SCAN DFPT permittivity and Born charges with their ground state (12 atoms, 72 k-points, further k-points of its own for the field's response): 38 s on 4 vCPUs (Intel Xeon Platinum 8488C).", "phonopy, phonon spectrum and thermal properties from given force constants (12 atoms): 2 s on 4 vCPUs (AMD EPYC).", "phonopy, phonon density of states from given force constants (12 atoms): 1 s on 4 vCPUs (AMD EPYC).", "phonopy, phonon dispersion from given force constants (12 atoms): 1 s on 4 vCPUs (AMD EPYC).", "Together these used 7.9 vCPU-hours."]}}